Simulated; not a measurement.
{"material": "amorphous Zr₀.₆Si₀.₄O₁.₇₁N₀.₁₉ on 4H-SiC", "family": "amorphous insulators on GaN and silicon carbide", "design": {"channel": "4H-SiC", "host": "Zr", "guest": "Si", "share": 0.4, "nitrogen": 0.1}, "what": "one cell of amorphous Zr₀.₆Si₀.₄O₁.₇₁N₀.₁₉", "formula": "Zr21N6O61Si14", "method": "Quenched from the melt with the learned potential PET-MAD, which also gave the vibrations, and relaxed with its cell in r²SCAN (our DFT code). The gap with vibrations is from one snapshot, so its difference from the gap at rest is noisy. A gap is at Γ. It passes over one filled level for every 20 anions, and up to as many empty ones that are spread over fewer than ten atoms. The optical permittivity is from r²SCAN in VASP.", "check_against_measurements": {"summary": "Barriers for holes were compared with 18 photoemission values from three groups, mostly of simple oxides on GaN. A change of insulator within one group's values was 0.63 eV off, against 1.03 eV for predicting no change, but among the metal oxides alone it was hardly better than predicting no change. Barriers for electrons failed the same check (1.6 eV off, no better than no change), and oxynitrides, the interface's own dipole and the other properties are unchecked.", "properties": {"barrier for holes": {"bar": "missed, with an error in a change of 0.63 eV, where 0.5 was allowed and predicting no change gives 1.03", "least_change_taken_as_resolved": "0.65 eV"}}, "failed": {"barrier for electrons": "an error in a change of 1.63 eV, against a bar of 0.50 and 1.60 for predicting no change"}}, "known_limit": "Against 12 measured cases on GaN and SiC, ten of this method's conduction edges were within about 0.8 eV, as often high as low. MgO's was about 3 eV too low, and that of an oxide of Al and Ti 1.5 eV too high. So a change in the barrier for electrons between insulators was no better than predicting none.", "caveats": ["By our own rule, a cell is partly crystallised if its cations' strongest Bragg peak is over half a perfect crystal's. Glassy ones have 0.15 to 0.4 of it, and some lie between.", "The hybrid's gaps of these glasses can miss those of real films by about 2 eV either way. Silica's is 9.9 eV against a measured 8.9 (Afanas'ev and Stesmans, 2000), and MgO's barriers on GaN are 2.3 eV for holes and 0.1 for electrons, against a measured 1.2 and 2.8 (Supardan and colleagues, 2019)."], "quench_ps": 14.1, "partly_crystallised": false, "density_g_cm3": 3.869, "optical_permittivity_zz": 3.525, "gap_ev": {"r2scan": 4.238, "hse06": 5.0, "dielectric_dependent_pbe0": 6.08, "dielectric_dependent_pbe0_with_vibrations": 5.91}, "cations": {"Si": {"anions_around": 4.0, "median_bond_angstrom": 1.644}, "Zr": {"anions_around": 5.905, "median_bond_angstrom": 2.118}}, "largest_force_left_ev_angstrom": 0.042, "structure_from_learned_potential": {"lattice_angstrom": [[11.351, 0.0, 0.0], [0.0, 11.351, 0.0], [0.0, 0.0, 11.351]], "sites_fractional": [["O", 0.1781, 0.4852, 0.6202], ["O", 0.9591, 0.4627, 0.5205], ["O", 0.1523, 0.1344, 0.3766], ["O", 0.5118, 0.4077, 0.8417], ["Zr", 0.8317, 0.5031, 0.6519], ["Zr", 0.4542, 0.7273, 0.5778], ["N", 0.3832, 0.6159, 0.7226], ["Zr", 0.9388, 0.6183, 0.9264], ["O", 0.3113, 0.7811, 0.4641], ["O", 0.9334, 0.3866, 0.2568], ["Si", 0.3595, 0.9136, 0.4238], ["O", 0.6864, 0.4189, 0.7079], ["Zr", 0.824, 0.3664, 0.3948], ["O", 0.0874, 0.8562, 0.3125], ["O", 0.0994, 0.0967, 0.1257], ["Si", 0.9554, 0.3261, 0.9005], ["Si", 0.9384, 0.8794, 0.9869], ["Zr", 0.4003, 0.0109, 0.7978], ["O", 0.85, 0.2351, 0.9565], ["Zr", 0.2493, 0.7563, 0.2696], ["O", 0.0846, 0.283, 0.581], ["Zr", 0.6782, 0.346, 0.8734], ["O", 0.5023, 0.8813, 0.4416], ["Si", 0.5874, 0.4804, 0.1029], ["O", 0.5, 0.3642, 0.1012], ["O", 0.5351, 0.7364, 0.885], ["O", 0.9013, 0.064, 0.3564], ["O", 0.9494, 0.6201, 0.1082], ["N", 0.6083, 0.5365, 0.2446], ["N", 0.7906, 0.1186, 0.7619], ["Zr", 0.5202, 0.482, 0.6846], ["N", 0.9016, 0.3675, 0.7687], ["O", 0.2334, 0.9461, 0.9046], ["Si", 0.5208, 0.6529, 0.202], ["N", 0.4082, 0.8492, 0.7215], ["O", 0.2968, 0.1754, 0.9497], ["O", 0.8448, 0.2503, 0.5181], ["O", 0.8416, 0.7856, 0.9308], ["O", 0.0423, 0.0719, 0.6429], ["N", 0.959, 0.0127, 0.9269], ["Zr", 0.333, 0.3232, 0.0305], ["Zr", 0.262, 0.2897, 0.3249], ["Si", 0.6964, 0.0325, 0.682], ["Si", 0.0966, 0.4167, 0.5257], ["O", 0.1439, 0.4134, 0.3894], ["O", 0.059, 0.7951, 0.9531], ["O", 0.7329, 0.0258, 0.9788], ["Zr", 0.968, 0.7377, 0.2417], ["O", 0.0637, 0.6061, 0.8128], ["Zr", 0.1342, 0.0974, 0.9579], ["Zr", 0.2224, 0.5407, 0.781], ["O", 0.555, 0.0761, 0.6841], ["O", 0.985, 0.4344, 0.9921], ["O", 0.6661, 0.314, 0.3256], ["O", 0.518, 0.343, 0.5683], ["O", 0.6967, 0.4503, 0.0167], ["O", 0.5796, 0.7816, 0.2337], ["O", 0.7275, 0.4812, 0.4888], ["Zr", 0.5608, 0.4555, 0.4014], ["Si", 0.6004, 0.0791, 0.9972], ["O", 0.2823, 0.7195, 0.894], ["O", 0.5051, 0.1313, 0.3991], ["O", 0.5814, 0.0994, 0.135], ["Si", 0.814, 0.7335, 0.4785], ["O", 0.5974, 0.2026, 0.9255], ["O", 0.6063, 0.653, 0.6745], ["O", 0.4717, 0.5682, 0.5064], ["O", 0.2309, 0.804, 0.1014], ["Si", 0.8353, 0.0941, 0.9043], ["Zr", 0.928, 0.2078, 0.6608], ["O", 0.699, 0.8957, 0.7236], ["O", 0.866, 0.6674, 0.3627], ["O", 0.4256, 0.3635, 0.3342], ["O", 0.3204, 0.1349, 0.6964], ["O", 0.5039, 0.995, 0.9358], ["O", 0.3027, 0.2557, 0.4981], ["Zr", 0.4555, 0.1796, 0.556], ["O", 0.2627, 0.4345, 0.9094], ["O", 0.8415, 0.6791, 0.6046], ["Zr", 0.0559, 0.0281, 0.2779], ["O", 0.7027, 0.9496, 0.3348], ["Zr", 0.6905, 0.7429, 0.8041], ["O", 0.2019, 0.3776, 0.1526], ["O", 0.8007, 0.5929, 0.82], ["O", 0.9324, 0.8785, 0.1317], ["O", 0.8707, 0.8656, 0.4675], ["O", 0.3207, 0.9232, 0.2898], ["Zr", 0.5229, 0.2168, 0.248], ["Si", 0.409, 0.7324, 0.8168], ["Zr", 0.0519, 0.4719, 0.1746], ["Si", 0.6139, 0.8425, 0.3573], ["O", 0.39, 0.656, 0.2561], ["Si", 0.2028, 0.8179, 0.9649], ["O", 0.3238, 0.0149, 0.5127], ["O", 0.1137, 0.6288, 0.2574], ["O", 0.5152, 0.6035, 0.0654], ["O", 0.6707, 0.7484, 0.4516], ["O", 0.741, 0.0411, 0.5441], ["Si", 0.8058, 0.9878, 0.4287], ["O", 0.0651, 0.2375, 0.8771], ["Zr", 0.1867, 0.1293, 0.5667], ["O", 0.3501, 0.2083, 0.1901]]}, "structure_after_r2scan": {"lattice_angstrom": [[11.284, -0.045, -0.018], [-0.045, 11.716, 0.246], [-0.018, 0.246, 10.943]], "sites_fractional": [["O", 0.1745, 0.4947, 0.6062], ["O", 0.9546, 0.4621, 0.5141], ["O", 0.1628, 0.1425, 0.3773], ["O", 0.4718, 0.398, 0.859], ["Zr", 0.8187, 0.5001, 0.6594], ["Zr", 0.4671, 0.72, 0.5659], ["N", 0.387, 0.6146, 0.7259], ["Zr", 0.9386, 0.6124, 0.9305], ["O", 0.31, 0.7842, 0.4692], ["O", 0.9319, 0.3855, 0.2582], ["Si", 0.3479, 0.9186, 0.4328], ["O", 0.6757, 0.4172, 0.7524], ["Zr", 0.827, 0.3596, 0.4015], ["O", 0.0802, 0.8427, 0.3138], ["O", 0.1197, 0.0613, 0.1057], ["Si", 0.9372, 0.3315, 0.9064], ["Si", 0.9399, 0.8768, 0.9806], ["Zr", 0.414, 0.9916, 0.7782], ["O", 0.821, 0.2411, 0.9504], ["Zr", 0.2424, 0.7551, 0.2795], ["O", 0.0937, 0.2882, 0.576], ["Zr", 0.6379, 0.345, 0.9175], ["O", 0.492, 0.8944, 0.4182], ["Si", 0.5873, 0.4944, 0.1113], ["O", 0.5224, 0.3668, 0.0941], ["O", 0.552, 0.7271, 0.883], ["O", 0.9267, 0.0433, 0.3423], ["O", 0.9626, 0.6154, 0.1143], ["N", 0.6083, 0.5487, 0.2528], ["N", 0.8002, 0.1149, 0.75], ["Zr", 0.5151, 0.4811, 0.6945], ["N", 0.9133, 0.3762, 0.759], ["O", 0.2489, 0.9492, 0.8875], ["Si", 0.5143, 0.6579, 0.2071], ["N", 0.4322, 0.8347, 0.7064], ["O", 0.2724, 0.1961, 0.9381], ["O", 0.8657, 0.2384, 0.5181], ["O", 0.8533, 0.7804, 0.9151], ["O", 0.086, 0.0992, 0.7092], ["N", 0.9462, 0.0145, 0.9317], ["Zr", 0.3337, 0.3308, 0.0052], ["Zr", 0.2653, 0.2902, 0.3146], ["Si", 0.7122, 0.0278, 0.6682], ["Si", 0.0931, 0.4201, 0.5177], ["O", 0.1427, 0.4146, 0.3763], ["O", 0.0721, 0.815, 0.9552], ["O", 0.7178, 0.0305, 0.9769], ["Zr", 0.9604, 0.7328, 0.2465], ["O", 0.0638, 0.6253, 0.8128], ["Zr", 0.1282, 0.0917, 0.9219], ["Zr", 0.2139, 0.5532, 0.7699], ["O", 0.5687, 0.0653, 0.674], ["O", 0.9708, 0.4336, 0.9962], ["O", 0.6659, 0.316, 0.3263], ["O", 0.5266, 0.344, 0.5805], ["O", 0.6977, 0.4758, 0.0212], ["O", 0.5755, 0.7853, 0.2211], ["O", 0.7229, 0.4655, 0.5026], ["Zr", 0.5592, 0.4495, 0.4057], ["Si", 0.5823, 0.0685, 0.0012], ["O", 0.2937, 0.7297, 0.895], ["O", 0.5012, 0.1363, 0.3996], ["O", 0.5682, 0.0869, 0.1447], ["Si", 0.7995, 0.7339, 0.4784], ["O", 0.5637, 0.1913, 0.9291], ["O", 0.6114, 0.6364, 0.6719], ["O", 0.4695, 0.5566, 0.5118], ["O", 0.2496, 0.8109, 0.1055], ["Si", 0.8246, 0.0958, 0.9038], ["Zr", 0.9458, 0.2189, 0.6786], ["O", 0.7135, 0.8937, 0.7128], ["O", 0.8436, 0.664, 0.3636], ["O", 0.4293, 0.3626, 0.328], ["O", 0.3447, 0.1392, 0.7011], ["O", 0.4946, 0.9792, 0.9369], ["O", 0.3128, 0.259, 0.5009], ["Zr", 0.4698, 0.1873, 0.5638], ["O", 0.2371, 0.4423, 0.9008], ["O", 0.8279, 0.6789, 0.6106], ["Zr", 0.0956, 0.0162, 0.2742], ["O", 0.7092, 0.9468, 0.3176], ["Zr", 0.7052, 0.7384, 0.7903], ["O", 0.2067, 0.3829, 0.1473], ["O", 0.8021, 0.5883, 0.823], ["O", 0.9144, 0.8561, 0.1265], ["O", 0.867, 0.8565, 0.4632], ["O", 0.2797, 0.9416, 0.3054], ["Zr", 0.5274, 0.2192, 0.2433], ["Si", 0.4217, 0.7263, 0.8171], ["Zr", 0.062, 0.4731, 0.1911], ["Si", 0.6076, 0.853, 0.3425], ["O", 0.3912, 0.6633, 0.2786], ["Si", 0.2168, 0.8282, 0.9634], ["O", 0.3198, 0.0062, 0.5355], ["O", 0.1171, 0.6301, 0.2712], ["O", 0.4945, 0.6008, 0.0723], ["O", 0.6532, 0.7596, 0.454], ["O", 0.7521, 0.0383, 0.5242], ["Si", 0.818, 0.9804, 0.4114], ["O", 0.036, 0.2354, 0.8888], ["Zr", 0.201, 0.1404, 0.5735], ["O", 0.3552, 0.2187, 0.1774]]}, "run_times": ["r²SCAN and HSE06 on the channel's crystal in our DFT code (8 atoms): 8 s on 16 vCPUs (Intel Xeon).", "melt, quench and vibrations of the glass with PET-MAD, 6 runs (102 atoms): 2,587 to 2,703 s each on 4 vCPUs (AMD EPYC).", "r²SCAN relaxation of the glass in our DFT code, 6 runs (102 atoms): 166 to 780 s each on 16 vCPUs (AMD EPYC, Intel Xeon).", "levels of the glass in our DFT code, once with HSE06 and twice with dielectric-dependent PBE0, 6 runs (102 atoms): 200 to 334 s each on 16 vCPUs (AMD EPYC, Intel Xeon).", "melt and quench of the insulator on the channel with PET-MAD, 10 runs (281 atoms): 1,147 to 3,173 s each on 16 vCPUs (AMD EPYC).", "r²SCAN relaxation of the stack in our DFT code, 10 runs (377 atoms): 172 to 759 s each on 16 vCPUs (AMD EPYC, Intel Xeon)."]}